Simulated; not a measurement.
{"formula": "Fe5Ni4Cu", "space_group": "P-1", "property": "magnetocrystalline anisotropy and orbital moments", "method": {"name": "r²SCAN with spin–orbit coupling, in the projected form, by second variation, summed by tetrahedra, without the spins' canting", "program": "dft", "known_error": "On 20 ferromagnetic metals in our tests, given their measured structures and orders, it had the measured easy direction for 16 and the anisotropy constant within a factor of two for 10, but another order can reverse its sign. r²SCAN has no unique form for spins that can tilt. On 60 random magnets with small cells, in the DFT code but with smearing, older PAW data and coarser k-meshes, the spin–orbit part in its multicollinear form, which we trust less, differed from the projected form's by a median of 21%, and had the other sign for 6."}, "notes": ["The anisotropy field is 2K/M, the magnetic hardness is √(K/μ₀M²), and the bound on the energy product is for a coercivity as large as that field.", "The anisotropy is for 0 K, and includes the dipolar energy. We haven't tested the orbital moments against measurements.", "An element's sites are numbered as they come in the structure.", "The remaining notes are on the crystal's structure and ground state.", "r²SCAN puts the magnetic metals Cr, Fe and Co too low in energy beside many of their compounds, so one that has been made can seem unstable, most of all where that element is among its competing phases.", "r²SCAN can give a metal moments that are too large, or that the real one lacks, and can choose the wrong order."], "values": {"anisotropy_constant_MJ_per_m3": 1.26, "anisotropy_energy_meV_per_magnetic_atom": 0.099, "easy_axis": "[0.20 1 0.21]", "hard_axis": "[1 −0.14 −0.44]", "direction_is_clear_of_the_k_point_error": true, "anisotropy_field_T": 1.8, "magnetic_hardness_parameter": 0.71, "bound_on_the_energy_product_kJ_per_m3": 629, "spin_magnetisation_T": 1.78, "orbital_moments_μB": {"spins along [0.20 1 0.21]": {"Fe1": 0.064, "Fe2": 0.059, "Fe3": 0.059, "Ni1": 0.052, "Ni2": 0.055, "Cu": 0.006}, "spins along [0.54 −0.74 1]": {"Fe1": 0.051, "Fe2": 0.049, "Fe3": 0.053, "Ni1": 0.052, "Ni2": 0.049, "Cu": 0.008}}}, "structure": {"cell": {"a": 4.307, "b": 5.054, "c": 5.684, "alpha": 75.97, "beta": 75.12, "gamma": 75.05}, "sites": [["Fe", "1a", 0, 0, 0], ["Fe", "2i", 0.1987, 0.3103, 0.6023], ["Fe", "2i", 0.3962, 0.1021, 0.2037], ["Ni", "2i", 0.2, 0.8054, 0.5956], ["Ni", "2i", 0.4047, 0.5975, 0.1982], ["Cu", "1c", 0, 0.5, 0]], "relaxed_in": "r²SCAN", "starting_structure": "a calculated one from the Alexandria database"}, "ground_state": {"method": "r²SCAN", "program": "dft", "energy_above_hull_meV_per_atom": 68, "magnetic_order": "ferromagnetic"}, "notes_on_the_results": {"notes": ["Spin–orbit coupling is added to the collinear state by second variation. In r²SCAN the spin moments within atomic spheres are Fe1 2.89, Fe2 3.00, Fe3 3.02, Ni1 0.80, Ni2 0.77, Cu 0.08 μB. The magnetic atoms are taken to be those of Fe1, Fe2, Fe3, Ni1 and Ni2.", "The easiest direction is [0.20 1 0.21]. Spins along [0.54 −0.74 1] cost 0.099 meV per magnetic atom more, and along [1 −0.14 −0.44], the hardest, 0.114. The barrier between the first two is K = 1.26 MJ/m³, to within about 0.05 from the k-points and how they are summed.", "In meV per magnetic atom, the energy along [0.54 −0.74 1] less that along [0.20 1 0.21] is made of +0.101 from spin–orbit coupling in second variation with smearing, +0.008 from removing the smearing and −0.010 from the dipolar fields between the atoms (without a sample's shape). Half the change in each element's spin–orbit energy is Fe +0.080, Ni +0.024, Cu −0.005. That splits what two elements cause together equally between them, and would add up to the first part if second order were exact.", "Orbital moments are means over a site's atoms, projected on orthogonalised (Löwdin) atomic orbitals, in second variation, and positive where parallel to the atom's spin.", "The dipolar part is summed over the spin density of the run without spin–orbit coupling. It leaves out each atom's field on itself, taking an atom to be all the points that lie nearest to it.", "In its projected form, r²SCAN sees the spin density only along the direction that is being tested, so a tilt of the spins away from that direction has no exchange field. Symmetry lets the spins cant when they lie along some of these directions. The projected form leaves out the energy of that canting, which can exceed the whole anisotropy, and reverse its sign.", "The finest k-mesh has 3,024 points. The directions' energies are summed on it by tetrahedra, which have no smearing but converge more slowly with the k-mesh. The density, the spin and orbital moments and the elements' shares have a Gaussian smearing of 0.1 eV. The PAW data and the cutoff, of 561 eV, are the defaults of the DFT code."]}, "run_times": {"this_property": ["r²SCAN single point (10 atoms, 378 k-points, spin-polarised): 48 s on 8 vCPUs (Intel Xeon).", "NumPy and SciPy, dipolar sum over the spin density: 4 s on 8 vCPUs (Intel Xeon).", "r²SCAN single point with force-theorem magnetic anisotropy, continued from the converged state (10 atoms, 378 k-points, 3,024-point k-mesh for the non-self-consistent bands, spin-polarised): 15 min on 8 vCPUs (Intel Xeon).", "Together these used 2.1 vCPU-hours."]}}